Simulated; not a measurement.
{"formula": "Ti3P2", "space_group": "Pnma", "property": "relaxed structure and formation energy", "method": {"name": "r²SCAN", "program": "dft", "known_error": "On compounds other than oxides and halides in our tests, it missed measured formation enthalpies by 0.06 eV per atom and volumes by 1.6% on average. Its competing phases and elements may have used any of our builds. Put on one zero, their energies agreed within 0.13 meV per atom in nine of ten, but about one magnetic run in fifty ended in another state."}, "notes": ["A learned potential took the relaxation's first steps, and DFT finished it. No distortion of lower symmetry was looked for, except any that an order of spins or orbitals brings, so the crystal may be unstable against one.", "The hull is built from a list of measured and predicted phases of these elements, in the same method. Most of those were relaxed by a learned potential and then loosely by DFT, which in a few left the potential's cell as it was.", "In our tests the cohesive energies of 22 transition metals missed by 0.4 eV per atom on average, and a compound carries its elements' errors in proportion.", "The states at the Fermi level are averaged over about 0.1 eV.", "A label such as Ti1 counts that element's sites, in the structure's order.", "The formation energy is relative to ω-Ti (lower in r²SCAN than its usual form) and black P (measured enthalpies usually start from red P or else from white P, which lies higher).", "Our list of phases has no other structure of this formula, so none was compared."], "values": {"formation_energy_eV_per_atom": -1.274, "energy_above_hull_meV_per_atom": 0, "cohesive_energy_eV_per_atom": 5.44, "band_gap_eV": 0.0, "states_at_fermi_level_per_eV_per_atom": 0.51, "unenhanced_sommerfeld_coefficient_mJ_per_K2_per_mol_of_atoms": 1.2, "density_g_per_cm3": 4.52, "volume_Å3_per_atom": 15.1, "magnetic_order": "none", "dimensions_of_bonding": 3, "is_polar": false, "nearest_neighbours_Å": {"Ti–P": 2.45}, "neighbours": {"Ti1": "5 P (2 at 2.49, 2 at 2.52 and 1 at 2.54 Å) and 11 Ti at 2.98 to 3.45 Å", "Ti2": "5 P at 2.49 to 2.84 Å and 10 Ti at 2.85 to 3.45 Å", "Ti3": "5 P (1 at 2.45, 2 at 2.47 and 2 at 2.52 Å) and 9 Ti at 2.85 to 3.45 Å", "P1": "8 Ti (4 at 2.52, 3 at 2.54 and 1 at 2.84 Å)", "P2": "7 Ti at 2.45 to 2.56 Å"}, "lowest_mixture_of_other_formulas": [{"formula": "Ti7P4", "space_group": "C2/m", "share_of_atoms": 0.733, "formation_energy_eV_per_atom": -1.225, "structure_is_from": "the Materials Project"}, {"formula": "TiP", "space_group": "P6_3/mmc", "share_of_atoms": 0.267, "formation_energy_eV_per_atom": -1.314, "structure_is_from": "the Materials Project"}], "energy_above_that_mixture_meV_per_atom": -26}, "measured": ["Measured on Ti3P2 (phase not stated): density 4.646 g/cm³ (X-ray)."], "structure": {"cell": {"a": 9.599, "b": 3.454, "c": 9.11}, "sites": [["Ti", "4c", 0.0428, 0.25, 0.1256], ["Ti", "4c", 0.2179, 0.25, 0.7975], ["Ti", "4c", 0.373, 0.25, 0.0672], ["P", "4c", 0.3074, 0.25, 0.5009], ["P", "4c", 0.476, 0.25, 0.8215]], "relaxed_in": "r²SCAN", "before_relaxation": {"source": "a calculated one from the Alexandria database", "space_group": "Pnma", "cell": {"a": 9.614, "b": 3.449, "c": 9.136}, "sites": [["Ti", "4c", 0.043, 0.25, 0.1251], ["Ti", "4c", 0.2171, 0.25, 0.7971], ["Ti", "4c", 0.3741, 0.25, 0.0672], ["P", "4c", 0.3067, 0.25, 0.5007], ["P", "4c", 0.475, 0.25, 0.8209]]}}, "notes_on_the_results": {"notes": ["Through its 5 P, Ti1 shares edges with 11 Ti, and corners with 11 Ti (Ti–P–Ti 129 to 148°). Through its 5 P, Ti2 shares a face with 1 Ti, edges with 7 Ti, and corners with 16 Ti (Ti–P–Ti 85 to 150°). Through its 5 P, Ti3 shares a face with 1 Ti, edges with 8 Ti, and corners with 13 Ti (Ti–P–Ti 125 to 145°).", "The relaxed crystal is itself among the listed phases, one built by analogy with a form of Hf₃P₂.", "No lower state came from starting with parallel or opposed spins."]}, "run_times": {"relaxation_and_ground_state": ["The learned potential PET-MAD, first guess at the structure, which DFT may not use (20 atoms): 14 s on 4 vCPUs (AMD EPYC).", "r²SCAN single point, 2 runs (20 atoms): 19 s (108 k-points, light settings) and 27 s (32 k-points, spin-polarised) on 4 vCPUs (AMD EPYC).", "r²SCAN single point, 9 runs: from 11 s (20 atoms, 108 k-points, spin-polarised, light settings) to 32 s (40 atoms, 54 k-points, spin-polarised, light settings) on 16 vCPUs (AMD EPYC), summing to 2.7 min.", "r²SCAN relaxation (20 atoms, 126 k-points, 6 steps): 18 s on 16 vCPUs (AMD EPYC).", "r²SCAN single point with band energies (20 atoms, 144 k-points, bands at 165 k-points): 19 s on 16 vCPUs (AMD EPYC).", "Together these used 58 vCPU-minutes."]}}